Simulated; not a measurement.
{"formula": "CuTi2O2(PO4)2", "space_group": "P2_1/c", "property": "surface energy and band edges", "of": {"face": "(0 0 1)", "termination": "Ti, with O at 0.20 Å beneath it as cut"}, "method": {"name": "r²SCAN on a slab, with HSE06 for the band edges that are marked so", "program": "dft", "known_error": "Magnets with a gap are untested, and on ten faces of other crystals ionisation energies were on average 0.8 eV too low in r²SCAN and 0.4 eV off in HSE06, and up to 1.7 and 1.1 too low."}, "notes": ["The slab was started in the crystal's magnetic order, and no other was tried at the face.", "The moments are sizes, for each element's outermost atoms, however deep those lie. Each is within a sphere whose radius is about 0.4 of its atom's shortest bond, so a change in that bond at the face changes the value by that alone.", "The cut breaks 11.7 Ti–O (1.91 to 2.27 Å) and 3.9 Cu–O (2.33 Å) bonds per nm², for the two new faces together.", "The slab's atoms weren't shaken in DFT, so any distortion that orders the orbitals at the face may have been missed. In our tests with a U on six faces whose ions have a choice of orbitals, shaking lowered two surface energies, by 12 and 23%.", "The slab is bare and stoichiometric. A learned potential (PET-OMat) chose its cut and starting positions, from which r²SCAN relaxed it, with its middle held. A reconstruction may have been missed.", "The remaining notes are on the crystal's structure and ground state.", "A crystal with this formula and space group has been made, but this one began from another, predicted structure, and needn't have the same arrangement of atoms.", "r²SCAN can choose the wrong magnetic order, or give one to a crystal that really has none."], "caution": "The crystal's structure or ground state is in some doubt; see the notes after the results.", "values": {"surface_energy_J_per_m2": 1.38, "ionisation_energy_eV": 5.53, "electron_affinity_eV": 4.04, "ionisation_energy_hse06_eV": 6.86, "electron_affinity_hse06_eV": 2.84, "gap_at_face_eV": 1.49, "tensile_surface_stress_averaged_over_directions_N_per_m": -0.2, "outer_atoms_move_out_from_slab_middle_A": {"Ti": -0.23}, "moment_within_spheres_of_topmost_atoms_μB": {"Cu": 0.67}, "their_moment_within_spheres_in_the_crystal_μB": {"Cu": 0.69}}, "structure": {"cell": {"a": 7.257, "b": 7.068, "c": 7.476, "beta": 117.89}, "sites": [["Cu", "2a", 0, 0, 0], ["Ti", "4e", 0.2628, 0.2205, 0.7969], ["P", "4e", 0.251, 0.6328, 0.002], ["O", "4e", 0.0577, 0.7374, 0.3976], ["O", "4e", 0.2246, 0.1534, 0.002], ["O", "4e", 0.2418, 0.5201, 0.1726], ["O", "4e", 0.2502, 0.4994, 0.8405], ["O", "4e", 0.4432, 0.7398, 0.5895]], "relaxed_in": "r²SCAN", "starting_structure": "a calculated one from the Open Quantum Materials Database", "slab": {"atoms": 90, "thickness_A": 19.8, "surface_cell": {"a": 7.07, "b": 7.26, "gamma": 90.0}}}, "ground_state": {"method": "r²SCAN", "program": "dft", "energy_above_hull_meV_per_atom": 0, "magnetic_order": "antiferromagnetic", "kind_of_order_is_decided_in_this_method": false}, "notes_on_the_results": {"notes": ["The remaining notes are on the crystal's structure and ground state.", "The magnetic order is undecided, since the lowest states are too close to rank with confidence.", "The gap depends on the order: in r²SCAN and on the same k-points, another state, with a net moment of 1.0 μB per formula unit, has a gap that is 0.08 eV narrower.", "Without a U, the gap in r²SCAN of a compound with moments on an open d shell can be several times too narrow."]}, "run_times": {"this_property": ["The learned potential PET-OMat, first guess at the structure, which DFT may not use (30 atoms): 12 s on 4 vCPUs (AMD EPYC).", "The learned potential PET-OMat, screening and relaxations of candidate slabs, 4 runs: from 2.1 min (at most 96 atoms, 1 face) to 12 min (at most 96 atoms, 10 faces) on 16 vCPUs, summing to 20 min.", "r²SCAN relaxation in a fixed cell, 6 runs (spin-polarised, cell with vacuum): from 87 s (90 atoms, 6 k-points, 7 steps) to 4.0 min (60 atoms, 9 k-points, 9 steps) on 16 vCPUs, summing to 17 min.", "r²SCAN single point, 12 runs (spin-polarised): from 11 s (30 atoms, 36 k-points) to 3.3 min (150 atoms, 6 k-points, cell with vacuum) on 16 vCPUs, summing to 11 min.", "r²SCAN single point with band energies, 4 runs (spin-polarised): from 9 s (30 atoms, 3×3×3 k-mesh, bands at 1 k-point) to 8.2 min (150 atoms, 6 k-points, bands at 17 k-points, cell with vacuum) on 16 vCPUs, summing to 15 min.", "HSE06 single point with band energies (30 atoms, 3×3×3 k-mesh, bands at 2 k-points, spin-polarised): 1.8 min on 16 vCPUs (Intel Xeon).", "HSE06 single point, 3 runs (spin-polarised, cell with vacuum): from 2.9 min (60 atoms, 4 k-points) to 6.7 min (90 atoms, 2 k-points) on 16 vCPUs (Intel Xeon), summing to 13 min.", "Together these used 21 vCPU-hours.", "These runs were for 3 cuts of its faces together."]}}